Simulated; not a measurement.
{"material": "amorphous Hf₀.₆La₀.₄O₁.₈ on monolayer MoTe₂", "family": "amorphous insulators on monolayer channels", "design": {"channel": "MoTe2", "host": "Hf", "guest": "La", "share": 0.4, "nitrogen": 0}, "what": "one periodic stack of amorphous Hf₀.₆La₀.₄O₁.₈ and monolayer MoTe₂, with two interfaces", "formula": "Hf27La18Mo12H8O85Te24", "method": "A stack is periodic, with one perfect trigonal prismatic sheet of 12 formula units between the two faces of a film of the insulator. The film was melted and quenched alone by the learned potential PET-MAD, with every mass set to 25 u, and four hydrogens on each face, which extra anions balance (two H₂O in an oxide). Restraints kept it within 21 Å, the anions apart, and each hydrogen on an anion near its face. That potential, with D3's dispersion, laid the sheet on the film and set the stack's height. Then r²SCAN+rVV10 relaxed its atoms for up to about eight steps at Γ, and r²SCAN at one other k-point lined up the sheet and the film's middle by the potentials at their atoms. The insulator's edges are medians over 6 cells of the glass alone, which PET-MAD quenched and r²SCAN relaxed. They are from PBE0 with 1/ε∞ of exact exchange, in one snapshot of PET-MAD's zero-point and 300 K vibrations. The sheet is cut from the 2H crystal, as r²SCAN+rVV10 relaxes that. Its edges are the free sheet's in HSE06, each moved as spin–orbit coupling moves r²SCAN's. The code is our DFT code, but for the crystal, the spin–orbit shifts and the glass's ε∞, which are VASP's.", "check_against_measurements": {"summary": "This method failed its check, against 20 barriers for holes by photoemission on MoS₂ and WS₂ of one or more layers. A change of insulator was 1.31 eV off (root mean square), where 0.5 was allowed and predicting no change gives 1.28. The values were 1.0 eV off, and the worst, one each of TiO₂ and ZnO, 2.5 eV. Three changes of channel on silica were 0.95 eV off, against 0.57. Six conduction edges by internal photoemission were from 0.4 eV too low to 1.4 eV too high. These figures are from before hydrogen was tethered to the anions in the melt. The channel's gap, which the barrier for electrons subtracts, is unchecked, as are the density, the permittivity and the bonds.", "properties": {}}, "caveats": ["The barriers rest on the dipoles of the film's faces, which the potential and the assumed amount of hydrogen set, and the standard errors leave that out. The potential feels no long-range field, and nothing keeps a film unpolarised. So a stack's barriers are for the film's middle, between faces whose own can differ by 2 eV. An insulator that is grown on a sheet may meet it quite differently, and its screening of the sheet's gap isn't included.", "A stack has a gap if r²SCAN gives it over 0.3 eV at its one k-point. The others are averaged in, and the mean is unsound if they are the majority.", "By our own rule, a cell is partly crystallised if its cations' strongest Bragg peak is over half a perfect crystal's. Glassy ones have 0.15 to 0.4 of it, and some lie between.", "The hybrid's gaps of these glasses can miss those of real films by about 2 eV either way. Silica's is 9.9 eV against a measured 8.9 (Afanas'ev and Stesmans, 2000).", "The quick quench leaves defects in some films, such as molecules of water, or silicon with under four anions."], "this_stack": {"electron_barrier_ev": 2.249, "hole_barrier_ev": 2.213, "r2scan_gap_at_one_k_point_ev": 1.504}, "mean_of_all_stacks": {"electron_barrier_ev": 2.554, "hole_barrier_ev": 1.907, "percent_with_a_gap": 100.0}, "partly_crystallised": false, "strongest_bragg_peak_of_the_cations": 0.238, "closest_pair_across_without_hydrogen": {"atoms": "Te–O", "angstrom": 3.11}, "hydrogens_on_no_anion": 0, "oxygens_with_two_or_more_hydrogens": 0, "quench_ps": 14.7, "structure_from_learned_potential": {"lattice_angstrom": [[12.271, 0.0, 0.0], [-6.135, 10.627, 0.0], [0.0, 0.0, 23.789]], "sites_fractional": [["Mo", 0.148, 0.656, 0.0701], ["Te", 0.8159, 0.3209, 0.9939], ["Te", 0.8093, 0.3196, 0.1463], ["Mo", 0.3124, 0.9862, 0.0668], ["Te", 0.9798, 0.6541, 0.9947], ["Te", 0.9798, 0.6562, 0.1428], ["Mo", 0.1483, 0.1561, 0.0695], ["Te", 0.8138, 0.8232, 0.9927], ["Te", 0.8148, 0.8211, 0.1439], ["Mo", 0.317, 0.4882, 0.0716], ["Te", 0.9797, 0.1545, 0.9945], ["Te", 0.9819, 0.152, 0.1474], ["Mo", 0.4807, 0.8209, 0.0684], ["Te", 0.1433, 0.4816, 0.0012], ["Te", 0.1476, 0.4886, 0.1467], ["Mo", 0.4801, 0.3244, 0.0666], ["Te", 0.147, 0.99, 0.9925], ["Te", 0.1489, 0.988, 0.1435], ["Mo", 0.6476, 0.6554, 0.0681], ["Te", 0.312, 0.3231, 0.9927], ["Te", 0.3162, 0.321, 0.1455], ["Mo", 0.8148, 0.9887, 0.0697], ["Te", 0.4789, 0.6525, 0.993], ["Te", 0.484, 0.6571, 0.1452], ["Mo", 0.6481, 0.1548, 0.0679], ["Te", 0.3131, 0.8184, 0.9918], ["Te", 0.3143, 0.822, 0.1433], ["Mo", 0.8125, 0.4859, 0.0693], ["Te", 0.4809, 0.1553, 0.992], ["Te", 0.4788, 0.1563, 0.1401], ["Mo", 0.9813, 0.824, 0.0681], ["Te", 0.6493, 0.4894, 0.9922], ["Te", 0.646, 0.4886, 0.143], ["Mo", 0.9759, 0.316, 0.0729], ["Te", 0.6485, 0.9877, 0.9929], ["Te", 0.6468, 0.9884, 0.1441], ["O", 0.6068, 0.9631, 0.6261], ["O", 0.0366, 0.9019, 0.7244], ["Hf", 0.9033, 0.1021, 0.8239], ["O", 0.1858, 0.0883, 0.2755], ["La", 0.7109, 0.39, 0.7198], ["O", 0.6351, 0.9395, 0.7399], ["O", 0.1712, 0.3255, 0.5197], ["O", 0.0676, 0.0743, 0.823], ["O", 0.141, 0.5178, 0.768], ["O", 0.1326, 0.7747, 0.6396], ["Hf", 0.9319, 0.3256, 0.3948], ["O", 0.0153, 0.4669, 0.3405], ["O", 0.1208, 0.3601, 0.4047], ["O", 0.1617, 0.5539, 0.5524], ["Hf", 0.0098, 0.8472, 0.4975], ["Hf", 0.8373, 0.8286, 0.71], ["O", 0.8419, 0.6701, 0.6919], ["O", 0.9853, 0.0051, 0.4897], ["La", 0.1648, 0.6016, 0.679], ["O", 0.777, 0.829, 0.3455], ["O", 0.7728, 0.9673, 0.8663], ["Hf", 0.2321, 0.9341, 0.704], ["O", 0.7665, 0.3173, 0.3978], ["Hf", 0.3829, 0.8508, 0.305], ["O", 0.4247, 0.9953, 0.2496], ["O", 0.6112, 0.5153, 0.6003], ["O", 0.3249, 0.9937, 0.6254], ["La", 0.3005, 0.7173, 0.8113], ["O", 0.3605, 0.5616, 0.4916], ["O", 0.6605, 0.0648, 0.4592], ["O", 0.5659, 0.1161, 0.3428], ["O", 0.5148, 0.678, 0.6142], ["O", 0.595, 0.3918, 0.3794], ["La", 0.4639, 0.4916, 0.6725], ["O", 0.0349, 0.2762, 0.8484], ["Hf", 0.4095, 0.2424, 0.7859], ["Hf", 0.407, 0.7269, 0.4439], ["Hf", 0.5353, 0.8094, 0.6788], ["O", 0.2146, 0.6037, 0.4235], ["O", 0.0962, 0.8565, 0.4209], ["O", 0.0132, 0.8151, 0.295], ["Hf", 0.1541, 0.4628, 0.4825], ["O", 0.8892, 0.1616, 0.3656], ["La", 0.8392, 0.1298, 0.6816], ["La", 0.9199, 0.6404, 0.6085], ["O", 0.1216, 0.1241, 0.5762], ["Hf", 0.5884, 0.736, 0.3382], ["O", 0.3808, 0.2616, 0.5219], ["O", 0.9309, 0.4285, 0.6345], ["O", 0.3848, 0.3053, 0.8554], ["O", 0.209, 0.9857, 0.5269], ["La", 0.6354, 0.7907, 0.8162], ["La", 0.9715, 0.7213, 0.7875], ["O", 0.6389, 0.736, 0.711], ["La", 0.4496, 0.4486, 0.4088], ["O", 0.9437, 0.1956, 0.5849], ["O", 0.5462, 0.3197, 0.2689], ["O", 0.2679, 0.4907, 0.6318], ["La", 0.0995, 0.1979, 0.323], ["O", 0.0778, 0.6704, 0.8571], ["O", 0.7595, 0.9438, 0.5274], ["O", 0.2751, 0.9224, 0.3372], ["Hf", 0.1549, 0.2992, 0.6077], ["La", 0.7778, 0.5034, 0.4451], ["O", 0.3029, 0.809, 0.4867], ["O", 0.601, 0.5122, 0.486], ["Hf", 0.2819, 0.907, 0.4218], ["O", 0.7942, 0.4541, 0.5489], ["Hf", 0.6793, 0.4879, 0.3082], ["O", 0.8886, 0.8127, 0.5661], ["O", 0.3768, 0.7081, 0.7189], ["O", 0.1984, 0.5415, 0.8752], ["O", 0.8127, 0.7778, 0.7918], ["Hf", 0.2962, 0.1387, 0.5945], ["O", 0.8534, 0.7434, 0.4512], ["Hf", 0.8624, 0.3354, 0.5631], ["O", 0.2917, 0.2513, 0.381], ["Hf", 0.926, 0.0174, 0.5703], ["O", 0.9536, 0.3707, 0.4821], ["O", 0.5022, 0.2328, 0.6122], ["La", 0.6625, 0.7022, 0.5381], ["O", 0.4106, 0.8553, 0.389], ["Hf", 0.5957, 0.0776, 0.7676], ["O", 0.5032, 0.7926, 0.5211], ["O", 0.4024, 0.0891, 0.4237], ["La", 0.3796, 0.1429, 0.3202], ["O", 0.0705, 0.2175, 0.6819], ["O", 0.401, 0.6093, 0.3709], ["La", 0.276, 0.408, 0.8345], ["Hf", 0.2514, 0.8477, 0.5649], ["O", 0.8429, 0.9471, 0.6447], ["Hf", 0.938, 0.8223, 0.3651], ["O", 0.237, 0.6773, 0.2948], ["La", 0.9994, 0.6273, 0.2843], ["O", 0.705, 0.1765, 0.5763], ["O", 0.5335, 0.83, 0.2912], ["O", 0.8709, 0.5006, 0.7768], ["O", 0.2059, 0.0796, 0.6691], ["Hf", 0.5625, 0.3663, 0.547], ["Hf", 0.2094, 0.5257, 0.3428], ["Hf", 0.1183, 0.1093, 0.7345], ["O", 0.1779, 0.775, 0.7499], ["O", 0.6186, 0.2948, 0.4851], ["O", 0.3213, 0.3097, 0.6234], ["Hf", 0.3522, 0.633, 0.571], ["O", 0.0051, 0.0088, 0.3795], ["O", 0.4617, 0.9985, 0.552], ["O", 0.5784, 0.5731, 0.317], ["O", 0.2095, 0.399, 0.2945], ["La", 0.8117, 0.98, 0.4221], ["O", 0.5006, 0.9393, 0.8322], ["O", 0.4409, 0.9964, 0.7118], ["O", 0.3377, 0.7649, 0.6111], ["O", 0.8391, 0.6078, 0.356], ["O", 0.4322, 0.6236, 0.8253], ["Hf", 0.5241, 0.0813, 0.6327], ["O", 0.5958, 0.7826, 0.4207], ["Hf", 0.6135, 0.9843, 0.5371], ["Hf", 0.5987, 0.1731, 0.4266], ["O", 0.8056, 0.5085, 0.2517], ["O", 0.7988, 0.1739, 0.7859], ["O", 0.5689, 0.2206, 0.7904], ["O", 0.2726, 0.0631, 0.7691], ["La", 0.9838, 0.4293, 0.8312], ["O", 0.5303, 0.3926, 0.7356], ["O", 0.6694, 0.1834, 0.6924], ["O", 0.2703, 0.2831, 0.7556], ["O", 0.0617, 0.7337, 0.5331], ["La", 0.1918, 0.166, 0.4692], ["O", 0.9127, 0.0312, 0.7476], ["H", 0.1313, 0.9966, 0.2765], ["H", 0.5665, 0.3093, 0.2308], ["H", 0.5046, 0.0265, 0.2311], ["H", 0.6365, 0.1563, 0.3178], ["H", 0.5072, 0.9697, 0.8701], ["H", 0.0773, 0.6788, 0.8974], ["H", 0.211, 0.5647, 0.9142], ["H", 0.1333, 0.1028, 0.8506]]}, "structure_after_r2scan": {"lattice_angstrom": [[12.271, 0.0, 0.0], [-6.135, 10.627, 0.0], [0.0, 0.0, 23.789]], "sites_fractional": [["Mo", 0.0843, 0.6273, 0.0689], ["Te", 0.7492, 0.2911, 0.9932], ["Te", 0.7453, 0.2906, 0.1462], ["Mo", 0.2479, 0.9585, 0.0684], ["Te", 0.9149, 0.624, 0.9935], ["Te", 0.916, 0.6286, 0.142], ["Mo", 0.0861, 0.1282, 0.0688], ["Te", 0.7492, 0.7926, 0.9909], ["Te", 0.7522, 0.7932, 0.145], ["Mo", 0.2468, 0.4571, 0.0702], ["Te", 0.9177, 0.1279, 0.9938], ["Te", 0.9177, 0.1241, 0.1451], ["Mo", 0.4151, 0.7929, 0.0703], ["Te", 0.0758, 0.4544, 0.996], ["Te", 0.081, 0.4599, 0.1462], ["Mo", 0.4152, 0.2962, 0.0677], ["Te", 0.0839, 0.9615, 0.9919], ["Te", 0.0816, 0.9583, 0.1439], ["Mo", 0.5873, 0.6275, 0.0691], ["Te", 0.2489, 0.2956, 0.9921], ["Te", 0.2504, 0.2933, 0.1458], ["Mo", 0.7525, 0.9576, 0.068], ["Te", 0.4176, 0.6258, 0.9966], ["Te", 0.4173, 0.6254, 0.1454], ["Mo", 0.5824, 0.1265, 0.0685], ["Te", 0.2515, 0.7937, 0.9939], ["Te", 0.2481, 0.7937, 0.1456], ["Mo", 0.7478, 0.4563, 0.0691], ["Te", 0.4153, 0.1272, 0.9928], ["Te", 0.4135, 0.1281, 0.1427], ["Mo", 0.9156, 0.795, 0.0669], ["Te", 0.5844, 0.4602, 0.9923], ["Te", 0.583, 0.4602, 0.1444], ["Mo", 0.9118, 0.2902, 0.0712], ["Te", 0.5829, 0.9582, 0.9939], ["Te", 0.5872, 0.9597, 0.1428], ["O", 0.6102, 0.9657, 0.6247], ["O", 0.0667, 0.9347, 0.7239], ["Hf", 0.9259, 0.1323, 0.8216], ["O", 0.1927, 0.0856, 0.2709], ["La", 0.7448, 0.3955, 0.7218], ["O", 0.6608, 0.9591, 0.7393], ["O", 0.1834, 0.3107, 0.5075], ["O", 0.1065, 0.1296, 0.8189], ["O", 0.1739, 0.5368, 0.7754], ["O", 0.1421, 0.7855, 0.6421], ["Hf", 0.936, 0.3297, 0.3894], ["O", 0.0307, 0.4728, 0.3374], ["O", 0.1234, 0.3581, 0.4002], ["O", 0.1476, 0.4871, 0.5615], ["Hf", 0.0212, 0.8516, 0.4999], ["Hf", 0.866, 0.8595, 0.7123], ["O", 0.8728, 0.7013, 0.6972], ["O", 0.9926, 0.0054, 0.4886], ["La", 0.1842, 0.6152, 0.6843], ["O", 0.7853, 0.8208, 0.35], ["O", 0.7979, 0.9992, 0.8652], ["Hf", 0.2525, 0.9559, 0.7048], ["O", 0.7758, 0.3391, 0.385], ["Hf", 0.4047, 0.8509, 0.3067], ["O", 0.4365, 0.9809, 0.2442], ["O", 0.6335, 0.5266, 0.5952], ["O", 0.3361, 0.0026, 0.6249], ["La", 0.3253, 0.7409, 0.8139], ["O", 0.3638, 0.5589, 0.4967], ["O", 0.6669, 0.0779, 0.4565], ["O", 0.5686, 0.0933, 0.3416], ["O", 0.5308, 0.6872, 0.6151], ["O", 0.5628, 0.3286, 0.3785], ["La", 0.482, 0.4912, 0.6693], ["O", 0.048, 0.3008, 0.8539], ["Hf", 0.4385, 0.2678, 0.7842], ["Hf", 0.4151, 0.7222, 0.4469], ["Hf", 0.5626, 0.8228, 0.6798], ["O", 0.224, 0.5994, 0.4252], ["O", 0.11, 0.8644, 0.4226], ["O", 0.0204, 0.8124, 0.2966], ["Hf", 0.1596, 0.4496, 0.4791], ["O", 0.8934, 0.1639, 0.3622], ["La", 0.8627, 0.1566, 0.6795], ["La", 0.9281, 0.6573, 0.6121], ["O", 0.132, 0.1306, 0.577], ["Hf", 0.5978, 0.7149, 0.3448], ["O", 0.4029, 0.2688, 0.5134], ["O", 0.9244, 0.4005, 0.6446], ["O", 0.4094, 0.3344, 0.8519], ["O", 0.2167, 0.9903, 0.5275], ["La", 0.6613, 0.8139, 0.8169], ["La", 0.9956, 0.7437, 0.7877], ["O", 0.668, 0.7558, 0.7141], ["La", 0.4558, 0.4286, 0.4135], ["O", 0.9604, 0.2093, 0.5797], ["O", 0.5657, 0.307, 0.2682], ["O", 0.2915, 0.5046, 0.64], ["La", 0.1076, 0.1973, 0.3213], ["O", 0.0983, 0.6928, 0.8609], ["O", 0.7704, 0.9545, 0.5254], ["O", 0.2893, 0.918, 0.3367], ["Hf", 0.1702, 0.3221, 0.5993], ["La", 0.8234, 0.5172, 0.455], ["O", 0.3065, 0.8054, 0.4877], ["O", 0.6246, 0.5152, 0.4814], ["Hf", 0.2945, 0.9043, 0.4209], ["O", 0.8267, 0.469, 0.5538], ["Hf", 0.6942, 0.4564, 0.3215], ["O", 0.8997, 0.8214, 0.5674], ["O", 0.4, 0.7345, 0.718], ["O", 0.2284, 0.5671, 0.8841], ["O", 0.848, 0.8142, 0.7949], ["Hf", 0.3091, 0.1514, 0.5907], ["O", 0.8659, 0.7415, 0.4549], ["Hf", 0.8836, 0.3396, 0.5656], ["O", 0.2919, 0.2401, 0.3759], ["Hf", 0.939, 0.0284, 0.5685], ["O", 0.9587, 0.3795, 0.4754], ["O", 0.5156, 0.2409, 0.6088], ["La", 0.675, 0.71, 0.53], ["O", 0.4214, 0.8486, 0.3914], ["Hf", 0.612, 0.0902, 0.7665], ["O", 0.5123, 0.796, 0.522], ["O", 0.4099, 0.0866, 0.4241], ["La", 0.3883, 0.1379, 0.3165], ["O", 0.0971, 0.2429, 0.6761], ["O", 0.4098, 0.5937, 0.3757], ["La", 0.2943, 0.4311, 0.8298], ["Hf", 0.2606, 0.8549, 0.5655], ["O", 0.8613, 0.9671, 0.6445], ["Hf", 0.9479, 0.8191, 0.3673], ["O", 0.2574, 0.6794, 0.296], ["La", 0.0088, 0.6255, 0.2829], ["O", 0.7209, 0.1808, 0.575], ["O", 0.5461, 0.8122, 0.2976], ["O", 0.9095, 0.5251, 0.7761], ["O", 0.2436, 0.1137, 0.6692], ["Hf", 0.5795, 0.3727, 0.5438], ["Hf", 0.2231, 0.5241, 0.3423], ["Hf", 0.1484, 0.1424, 0.7306], ["O", 0.2016, 0.7974, 0.752], ["O", 0.654, 0.3078, 0.4865], ["O", 0.3402, 0.3309, 0.6096], ["Hf", 0.366, 0.6309, 0.575], ["O", 0.0119, 0.008, 0.3786], ["O", 0.4683, 0.0005, 0.5518], ["O", 0.5997, 0.5508, 0.3316], ["O", 0.218, 0.3995, 0.2912], ["La", 0.8195, 0.984, 0.4193], ["O", 0.5263, 0.9532, 0.8331], ["O", 0.4556, 0.0129, 0.7129], ["O", 0.3215, 0.7481, 0.6058], ["O", 0.8579, 0.6033, 0.3612], ["O", 0.4551, 0.6478, 0.8258], ["Hf", 0.5351, 0.0886, 0.6316], ["O", 0.6056, 0.7703, 0.4259], ["Hf", 0.6238, 0.9942, 0.5336], ["Hf", 0.6057, 0.1909, 0.4212], ["O", 0.8103, 0.4899, 0.2584], ["O", 0.8202, 0.1998, 0.7825], ["O", 0.5923, 0.2358, 0.7919], ["O", 0.2986, 0.0902, 0.7689], ["La", 0.0111, 0.4607, 0.84], ["O", 0.5655, 0.4071, 0.7316], ["O", 0.6806, 0.1887, 0.6907], ["O", 0.3093, 0.3175, 0.748], ["O", 0.0694, 0.7341, 0.5344], ["La", 0.2013, 0.1496, 0.463], ["O", 0.9412, 0.0612, 0.746], ["H", 0.1383, 0.994, 0.2733], ["H", 0.6092, 0.3222, 0.2328], ["H", 0.5252, 0.0345, 0.2366], ["H", 0.6394, 0.125, 0.3165], ["H", 0.5494, 0.9853, 0.8711], ["H", 0.1225, 0.7106, 0.8999], ["H", 0.2716, 0.5875, 0.9197], ["H", 0.1674, 0.1424, 0.8475]]}, "definitions": "The barrier for holes is the channel's valence edge less the insulator's, and that for electrons is the insulator's conduction edge less the channel's. By our own rule, the glass's valence edge passes over one filled level for every 20 anions, which in oxides usually puts it 0.2 to 0.7 eV under the highest, and with nitrogen can put it further. Its conduction edge passes over up to as many empty levels that are spread over fewer than ten atoms.", "run_times": ["r²SCAN and HSE06 on the channel in our DFT code, 2 runs (3 to 12 atoms): 17 to 235 s each on 16 vCPUs (AMD EPYC, Intel Xeon).", "melt, quench and vibrations of the glass with PET-MAD, 6 runs (98 atoms): 1,473 to 1,861 s each on 4 vCPUs (AMD EPYC).", "r²SCAN relaxation of the glass in our DFT code, 6 runs (98 atoms): 194 to 507 s each on 16 vCPUs (AMD EPYC, Intel Xeon).", "levels of the glass in our DFT code, once with HSE06 and twice with dielectric-dependent PBE0, 6 runs (98 atoms): 481 to 1,260 s each on 16 vCPUs (AMD EPYC, Intel Xeon).", "melt and quench of the film with PET-MAD, 16 runs (138 atoms): 2,335 to 3,879 s each on 4 vCPUs (AMD EPYC).", "relaxation of the sheet on the film with PET-MAD and D3, 16 runs (174 atoms): 405 to 807 s each on 4 vCPUs (AMD EPYC).", "r²SCAN+rVV10 relaxation of the stack in our DFT code, 16 runs (174 atoms): 125 to 255 s each on 16 vCPUs (AMD EPYC, Intel Xeon)."]}